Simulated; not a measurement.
{"formula": "SrPb2(BO3)2", "space_group": "P-3", "property": "refractive index and optical absorption", "method": {"name": "r²SCAN+rVV10 by independent particles, moved to HSE06's gap, without excitons, local fields, phonons or spin–orbit coupling", "program": "dft", "known_error": "In our tests on 54 crystals with direct gaps over 1.2 eV, it missed the refractive index measured below the gap by 3% on average, while Abbe numbers were about a quarter too high, and absorption near the edge was often only half the measured."}, "notes": ["Local fields would lower the index and the absorption most for light polarised perpendicular to its layers. In our tests on four layered semiconductors, that index less the one within the layers was 0.2 to 0.6 too high, so a large birefringence may be half the real one, and a small one many times too small or of the wrong sign. If p, d or f levels of Pb form a band edge, spin–orbit coupling mixes them, which can brighten a weak or forbidden transition, though not one that parity forbids.", "The remaining notes are on the crystal's structure and ground state.", "The gap in r²SCAN+rVV10 is typically 20 to 30% too narrow, by our tests."], "values": {"refractive_index_at_long_wavelengths": 1.85, "electronic_permittivity": 3.42, "refractive_index_at_589_nm": 1.9, "refractive_index_at_589_nm_by_polarisation": {"across c": 1.92, "along c": 1.84}, "birefringence_at_long_wavelengths": 0.068, "birefringence_at_589_nm": 0.077, "abbe_number": 25, "onset_of_direct_absorption_at_1_per_μm_eV": 4.53, "onset_above_band_gap_eV": 0.17, "onset_of_direct_absorption_at_10_per_μm_eV": 4.71, "direct_absorption_at_589_nm_per_μm": 0, "efficiency_of_an_ideal_solar_cell_0.5_μm_thick_by_direct_absorption_percent": 0.0}, "structure": {"cell": {"a": 5.104, "c": 8.218}, "sites": [["Sr", "1a", 0, 0, 0], ["Pb", "2d", "1/3", "2/3", 0.3413], ["B", "2d", "1/3", "2/3", 0.8045], ["O", "6g", 0.0572, 0.4035, 0.8064]], "relaxed_in": "r²SCAN+rVV10", "starting_structure": "a calculated one from the Alexandria database"}, "ground_state": {"method": "r²SCAN+rVV10", "program": "dft", "energy_above_hull_meV_per_atom": 38, "magnetic_order": "none"}, "notes_on_the_results": {"notes": ["Every transition is moved up by 0.84 eV, which makes the least direct gap 4.52 eV, as in HSE06. The band gap in HSE06 is 4.35 eV, and without phonons nothing is absorbed between the two.", "The transition across r²SCAN+rVV10's least direct gap, at L, is forbidden or nearly so: its Kane energy 2|p|²/m is under 0.01 eV. The first transition at that point whose mean Kane energy is 1 eV or more lies 0.72 eV higher.", "The polarisations' onsets lie close together: their spread, from where one reaches 1 per μm to where all do, is 0.02 eV.", "Up to 12 eV, the mean ε₂, smoothed by 0.1 eV, has peaks of 5.1 at 6.4 eV, 3.4 at 8.1 eV and 2.8 at 10.0 eV.", "The onsets share the error of HSE06's gap. In our tests on crystals other than halides to which it gave 4 to 6 eV, HSE06 missed 14 measured band gaps by 0.4 eV on average, nearly always too narrow, and 28 edges of absorption by as much, either way."]}, "run_times": {"this_property": ["HSE06 single point with band energies (11 atoms, 36 k-points, bands at 3 k-points): 13 s on 16 vCPUs (AMD EPYC).", "r²SCAN+rVV10 single point with independent-particle optics (11 atoms, 150 k-points, 75-point k-mesh for the optics, 83 bands, k·p interpolation between the k-points): 58 s on 4 vCPUs (Intel Xeon).", "r²SCAN+rVV10 single point with independent-particle optics (11 atoms, 150 k-points, 1 k-point for the optics, 27 empty bands): 22 s on 4 vCPUs (Intel Xeon).", "Together these used 8.8 vCPU-minutes."]}}